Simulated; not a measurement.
{"series": "SiF2I*, on the clean faces of conductors", "what_changes": "the face", "about": "These values are gathered from the members' own records, and the series may have further members that aren't given here. A pair of members is compared in the methods that have both. The methods disagree on it if two put it in opposite orders, each by more than any stated margin, and it's otherwise too close to tell if one is within that margin. Signs are counted likewise. A percentage is null where the mean size is within the margin. Agreement between methods doesn't show that they're right.", "quantities": [{"quantity": "the energy of 2 HF(g) + SiH4(g) + HI(g) → SiF2I* + 3.5 H2(g), in eV", "methods_and_checks": ["Plane-wave PAW DFT. rev-vdW-DF2 made the structures and vibrations, from starts that learned potentials proposed, and r²SCAN+rVV10, optB88-vdW and RPBE are single points on those structures. optB88-vdW is close kin to rev-vdW-DF2, so their agreement shows little, and RPBE has no dispersion, so it binds large fragments too weakly. A star marks what is adsorbed. Each fragment is alone in its cell on a clean face, where a film that grows is crowded and rough. Energies are electronic, with no zero-point energy unless they say so. Against 9 binding energies of H, O and small molecules on Ru, Rh and Ir, derived from measurements, the mean absolute error was 0.33 eV (29% of the mean size) in rev-vdW-DF2, 0.49 (43%) in r²SCAN+rVV10, 0.33 (29%) in optB88-vdW and 0.29 (25%) in RPBE. In rev-vdW-DF2, all of them were too strong. RPBE's error is mostly that of NH₃ and two alkanes, which it binds too weakly or not at all. In rev-vdW-DF2, 7 differences between them of over 0.2 eV (0.61 on average) were 25% off, and 100% had the right sign. So rev-vdW-DF2 missed our pass mark (0.2 eV and 25%, with differences under 50% off and 85% right in sign). Trends between faces are barely tested. No measured case had a halogen, a precursor or a large ligand, or was on Mo or a compound."], "members": [{"member": "C49-TiSi₂(021)", "note": "It has a pose 0.14 eV lower in rev-vdW-DF2 that counts as broken, though its Si–I distance is only 3.43 Å, so its energy depends on where a bond is taken to end. In DFT 1 of its 6 starts didn't stay whole, and the lowest of those became SiF2* + I*, so this minimum may be a high and short-lived one, whose energy is no guide to how strongly the face binds it.", "rev-vdW-DF2": -3.96, "r²SCAN+rVV10": -4.23, "optB88-vdW": -4.12, "RPBE": -3.04}, {"member": "C54-TiSi₂(111)", "rev-vdW-DF2": -4.0, "r²SCAN+rVV10": -4.13, "optB88-vdW": -4.11, "RPBE": -3.01}, {"member": "C54-TiSi₂(131)", "rev-vdW-DF2": -5.24, "r²SCAN+rVV10": -5.39, "optB88-vdW": -5.35, "RPBE": -3.98}, {"member": "CoSi(100)", "rev-vdW-DF2": -4.98, "r²SCAN+rVV10": -5.27, "optB88-vdW": -5.1, "RPBE": -3.86}, {"member": "CoSi₂(110)", "note": "In DFT 1 of its 5 starts didn't stay whole, and the lowest of those became SiF2* + I*, so this minimum may be a high and short-lived one, whose energy is no guide to how strongly the face binds it.", "rev-vdW-DF2": -4.61, "r²SCAN+rVV10": -4.94, "optB88-vdW": -4.7, "RPBE": -3.55}, {"member": "CoSi₂(111)", "rev-vdW-DF2": -4.22, "r²SCAN+rVV10": -4.54, "optB88-vdW": -4.33, "RPBE": -3.19}, {"member": "CsCl-type RuSi(110)", "rev-vdW-DF2": -4.92, "r²SCAN+rVV10": -5.19, "optB88-vdW": -5.0, "RPBE": -3.75}, {"member": "HfSi(210)", "rev-vdW-DF2": -4.85, "r²SCAN+rVV10": -5.02, "optB88-vdW": -4.99, "RPBE": -3.63}, {"member": "IrSi(011)", "note": "In DFT 1 of its 5 starts didn't stay whole, and the lowest of those became SiF2* + I*, so this minimum may be a high and short-lived one, whose energy is no guide to how strongly the face binds it.", "rev-vdW-DF2": -4.81, "r²SCAN+rVV10": -5.23, "optB88-vdW": -4.91, "RPBE": -3.68}, {"member": "MnP-type RhSi(011)", "note": "In DFT 2 of its 5 starts didn't stay whole, and the lowest of those became SiF2* + I*, so this minimum may be a high and short-lived one, whose energy is no guide to how strongly the face binds it.", "rev-vdW-DF2": -4.56, "r²SCAN+rVV10": -4.86, "optB88-vdW": -4.68, "RPBE": -3.4}, {"member": "Mo₃Si(110)", "rev-vdW-DF2": -4.68, "r²SCAN+rVV10": -4.81, "optB88-vdW": -4.8, "RPBE": -3.59}, {"member": "Mo₅Si₃(110)", "rev-vdW-DF2": -4.27, "r²SCAN+rVV10": -4.45, "optB88-vdW": -4.39, "RPBE": -3.09}, {"member": "NbSi₂(10-12)", "note": "In DFT 1 of its 4 starts didn't stay whole, and the lowest of those became SiF2* + I*, so this minimum may be a high and short-lived one, whose energy is no guide to how strongly the face binds it.", "rev-vdW-DF2": -4.23, "r²SCAN+rVV10": -4.36, "optB88-vdW": -4.31, "RPBE": -3.09}, {"member": "NiSi(010)", "rev-vdW-DF2": -4.27, "r²SCAN+rVV10": -4.61, "optB88-vdW": -4.41, "RPBE": -3.2}, {"member": "NiSi(111)", "rev-vdW-DF2": -4.35, "r²SCAN+rVV10": -4.64, "optB88-vdW": -4.45, "RPBE": -3.3}, {"member": "NiSi₂(111)", "rev-vdW-DF2": -3.95, "r²SCAN+rVV10": -4.22, "optB88-vdW": -4.14, "RPBE": -3.06}, {"member": "PtSi(011)", "rev-vdW-DF2": -4.16, "r²SCAN+rVV10": -4.5, "optB88-vdW": -4.33, "RPBE": -3.36}, {"member": "TaSi₂(10-12)", "rev-vdW-DF2": -4.2, "r²SCAN+rVV10": -4.35, "optB88-vdW": -4.29, "RPBE": -3.06}, {"member": "Ti₅Si₃(0001)", "note": "It has no spin in r²SCAN+rVV10, which would make the slab a stronger magnet. Its energy includes rev-vdW-DF2's change with spin less the clean slab's, of -0.01 eV. It had the program's warning on its electronic state: unconfirmed state. In DFT 2 of its 5 starts didn't stay whole, and the lowest of those became SiF2* + I*, so this minimum may be a high and short-lived one, whose energy is no guide to how strongly the face binds it.", "rev-vdW-DF2": -5.37, "r²SCAN+rVV10": -5.65, "optB88-vdW": -5.47, "RPBE": -4.12}, {"member": "ZrSi₂(021)", "rev-vdW-DF2": -4.19, "r²SCAN+rVV10": -4.46, "optB88-vdW": -4.33, "RPBE": -3.16}, {"member": "hexagonal MoSi₂(10-11)", "rev-vdW-DF2": -4.19, "r²SCAN+rVV10": -4.41, "optB88-vdW": -4.28, "RPBE": -2.99}, {"member": "tetragonal MoSi₂(110)", "rev-vdW-DF2": -5.14, "r²SCAN+rVV10": -5.28, "optB88-vdW": -5.24, "RPBE": -3.97}, {"member": "tetragonal MoSi₂(112)", "note": "In DFT 1 of its 5 starts didn't stay whole, and the lowest of those became SiF2* + I*, so this minimum may be a high and short-lived one, whose energy is no guide to how strongly the face binds it.", "rev-vdW-DF2": -4.18, "r²SCAN+rVV10": -4.43, "optB88-vdW": -4.36, "RPBE": -3.33}, {"member": "tetragonal WSi₂(112)", "note": "In DFT 1 of its 5 starts didn't stay whole, and the lowest of those became SiF2* + I*, so this minimum may be a high and short-lived one, whose energy is no guide to how strongly the face binds it.", "rev-vdW-DF2": -4.19, "r²SCAN+rVV10": -4.46, "optB88-vdW": -4.37, "RPBE": -3.35}, {"member": "δ-Ni₂Si(100)", "note": "It is 0.28 eV higher in rev-vdW-DF2 in the lowest pose found with no bond past the usual limit.", "rev-vdW-DF2": -5.19, "r²SCAN+rVV10": -5.56, "optB88-vdW": -5.24, "RPBE": -4.0}], "agreement": {"margin": 0.05, "all methods but RPBE": {"on_each_member's_sign": {"agree": 25, "disagree": 0}, "on_each_pair's_order": {"agree": 245, "disagree": 5, "too_close_to_tell": 50}}, "all methods": {"on_each_member's_sign": {"agree": 25, "disagree": 0}, "on_each_pair's_order": {"agree": 225, "disagree": 18, "too_close_to_tell": 57}}, "r²SCAN+rVV10 against rev-vdW-DF2": {"on_each_member's_sign": {"agree": 25, "disagree": 0}, "on_each_pair's_order": {"agree": 248, "disagree": 2, "too_close_to_tell": 50}, "mean_difference": -0.251, "mean_absolute_difference_as_percent_of_the_mean_size": 5.6, "mean_absolute_difference_in_changes_between_members_as_percent_of_their_mean_size": 19.3}, "optB88-vdW against rev-vdW-DF2": {"on_each_member's_sign": {"agree": 25, "disagree": 0}, "on_each_pair's_order": {"agree": 254, "disagree": 0, "too_close_to_tell": 46}, "mean_difference": -0.12, "mean_absolute_difference_as_percent_of_the_mean_size": 2.7, "mean_absolute_difference_in_changes_between_members_as_percent_of_their_mean_size": 8.1}, "RPBE against rev-vdW-DF2": {"on_each_member's_sign": {"agree": 25, "disagree": 0}, "on_each_pair's_order": {"agree": 233, "disagree": 11, "too_close_to_tell": 56}, "mean_difference": 1.08, "mean_absolute_difference_as_percent_of_the_mean_size": 23.9, "mean_absolute_difference_in_changes_between_members_as_percent_of_their_mean_size": 30.2}}}]}